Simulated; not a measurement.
{"formula": "Ni(O2)F", "space_group": "C222_1", "property": "orbital make-up of the electronic states", "method": {"name": "r²SCAN+U (U = 2.4 eV on Ni), with Löwdin's projections of the states", "program": "our DFT code", "known_error": "In our tests on eleven compounds of Cr to Ni, VASP's U, which acts on other orbitals than our DFT code's, gave the d states 1 to 9 points more of the valence edge, in one made the lowest empty state another band's, and moved the d states' centre up by up to 0.4 eV and the anion's p down by up to 0.6 in the five where those were compared, while another choice of orbitals often changes a share by 10 to 60% of itself."}, "notes": ["Our DFT code projects the states on free atoms' orbitals, made orthogonal by Löwdin's method, and our own script averages over energy, so counts and shares are approximate.", "A shell's centre is the mean energy of the middle 80% of its filled states, over all its element's atoms, and its marks are the means around their 10% and 90% points. Its count includes its share of the bonds, so a formally empty shell has one too.", "What a shell has below the lowest energy that is counted, as in the 2s bands of N, O and F, is left out, so its count can be short.", "Energies are from the Fermi level, and states are counted down to −12 eV. A shell may have gaps between its marks, so its centre is a mean and needn't be a level. Weight in a distant band can pull a mark far out, and the centre too.", "The U lowers the filled states of the shell that it acts on and raises the empty ones, so these figures depend on its size.", "Densities of states are of both spins, and are converged to about 5%, except beside narrow peaks and in dips. Those at the Fermi level are averaged over about 0.1 eV, so beside a steep edge they take in its tail.", "The rest of the states lies in shells that aren't named, such as most elements' outer s, or in no orbital, as between the atoms. Most metals' empty p shells aren't projected on, so their neighbours' counts and shares take in part of that weight.", "The remaining notes are on the crystal's structure and ground state.", "The crystal's O₂ or O₃ groups have unpaired electrons, which r²SCAN+U spreads into a band. The superoxides of K, Rb and Cs are really insulators (Kováčik et al., 2012, arXiv:1206.1423), and this crystal may well be one too.", "r²SCAN+U can choose the wrong magnetic order, or give one to a crystal that really has none."], "caution": "The crystal's structure or ground state is in some doubt; see the notes after the results.", "values": {"filled_shells": {"Ni 3d": {"electrons_per_atom": 8.1, "centre_eV": -3.75, "lower_mark_eV": -6.4, "upper_mark_eV": -2.1}, "O 2p": {"electrons_per_atom": 4.2, "centre_eV": -5.15, "lower_mark_eV": -8.2, "upper_mark_eV": -1.0}, "F 2p": {"electrons_per_atom": 5.7, "centre_eV": -4.34, "lower_mark_eV": -6.9, "upper_mark_eV": -2.4}}, "states_at_the_fermi_level_per_eV_per_atom": 0.12, "mean_states_per_eV_per_atom_in_ranges_from_the_fermi_level": {"−1.5 to 0 eV": 0.33, "−0.3 to 0 eV": 0.13, "0 to 0.3 eV": 0.14, "0 to 1.5 eV": 0.17}, "shares_at_the_fermi_level_percent": {"O 2p": 86, "Ni 3d": 9, "F 2p": 2, "the rest": 3}, "states_at_the_fermi_level_per_eV_per_atom_of_its_element": {"Ni 3d": 0.043, "O 2p": 0.2, "F 2p": 0.011}}, "structure": {"cell": {"a": 5.266, "b": 6.251, "c": 4.828}, "sites": [["Ni", "4b", 0, 0.1991, 0.25], ["O", "8c", 0.158, 0.3954, 0.9788], ["F", "4a", 0.1514, 0, 0]], "relaxed_in": "r²SCAN+U (U = 2.4 eV on Ni)", "starting_structure": "a calculated one from the Alexandria database"}, "ground_state": {"method": "r²SCAN+U", "program": "our DFT code", "energy_above_hull_meV_per_atom": 190, "magnetic_order": "ferromagnetic"}, "notes_on_the_results": {"notes": ["Within 1.5 eV of the Fermi level the density of states, per eV and atom and averaged over about 0.1 eV, is highest (0.60) at −1.20 eV. Within 1.5 eV of the Fermi level it is lowest (0.000) at the upper end of that range.", "The remaining notes are on the crystal's structure and ground state.", "Another structure of this formula, one from Alexandria in space group Pmn2_1, lies 82 meV per atom below the crystal.", "The electrons with a U may settle in several states, and this is the lowest that a search found in this cell."]}, "run_times": {"this_property": ["Our DFT code, r²SCAN+U single point with density of states (8 atoms, 648 k-points, 3,584-point k-mesh for the density of states, spin-polarised): 54 s on 16 vCPUs (AMD EPYC)."]}}